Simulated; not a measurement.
{"material": "amorphous SiO₂/largely crystalline HfO₂ with an oxide layer of 50% Mg and 50% Sm", "family": "dipole layers between amorphous silica and largely crystalline hafnia", "design": {"dopant": "Mg", "codopant": "Sm", "share": 50}, "added_cations_1e14_per_cm2": {"Mg": 3.63, "Sm": 3.63}, "method": "Learned potentials made this structure. NEP89 quenched the two films, and PET-MAD relaxed them, and then, with every mass set to 25 u, melted the middle of the stack at 5000 K, held it at 3200 K for 4.5 ps, cooled it to 1400 K in 9 ps and then to 100 K, and relaxed it. r²SCAN in our DFT code at 500 eV (PAW, Γ point, dipole correction) then relaxed it for up to 12 steps, towards 0.12 eV/Å. Atoms tagged 0 stayed where the potentials put them, and those tagged 2 moved as one body. The undoped stacks' and crystalline oxides' values were calculated beforehand in our DFT code, with the same PAW files. A threshold shift is the vacuum step of a blank, which is the same stack with a layer of HfO₂, less this stack's. The learned potential is poor for open 4f shells, so it melted Y in place of Sm, and only the DFT relaxation tells the two apart. There Sm is trivalent, with its 4f electrons held in the core, so their levels are left out of the gap.", "check_against_measurements": "This method missed its check: for six elements, differences between mean shifts were 0.32 V off, where 0.25 was allowed and predicting no change gives 0.44. That supports a large change's direction, and not its size. The other quantities are unchecked. No measured shift was compared for Sm.", "limits": "There is no silicon channel, gate metal or fixed charge, and the layer was put at the interface by hand. The potentials have no explicit long-range electrostatics. PET-MAD's energies favour large dipoles more than r²SCAN's do, so it probably exaggerates differences between layers. The slab's free faces can set its gap. The melt's height is fixed by an assumed volume for each oxide, which the added thickness mostly repeats.", "note": "This is one small glass. Its step scatters from glass to glass by 0.6 to 1.2 V, depending on the layer, so only the mean of many is a prediction. A state's shares are as our DFT code divides it among the atoms, and another division would give other shares.", "caution": "Some of these results are doubtful; see the notes after them.", "zero_of_the_shifts": "The blank only adds HfO₂ to HfO₂, which should shift nothing, yet its vacuum step lies 0.26 ± 0.05 V from that of the stack with no layer, for an unknown cause. So the zero of these shifts is unsure by about that much, and those from the blank were mostly more negative than the measured ones.", "threshold_shift_of_all_cells_V": {"mean": -0.436, "standard_error": 0.072, "cells": 128, "mean_from_the_stack_with_no_layer": -0.172}, "r2SCAN": {"vacuum_step_hafnia_less_silica_eV": -1.053, "slab_gap_eV": 3.918, "highest_filled_state_shares": {"Si": 0.04, "O": 0.94, "Hf": 0.0, "Mg": 0.01, "Sm": 0.0}, "lowest_empty_state_shares": {"Si": 0.0, "O": 0.41, "Hf": 0.59, "Mg": 0.0, "Sm": 0.0}, "threshold_shift_V": -0.195, "largest_force_left_eV_per_angstrom": 0.103, "dopants": {"Mg": {"effective_coordination_number": 4.2, "oxygen_bond_angstrom": 1.992, "share_of_its_oxygens_on_Si": 0.44, "share_of_its_oxygens_on_Hf": 0.72}, "Sm": {"effective_coordination_number": 4.67, "oxygen_bond_angstrom": 2.309, "share_of_its_oxygens_on_Si": 0.33, "share_of_its_oxygens_on_Hf": 0.76}}, "Si_O_Si_bridges": 42, "oxygens_on_one_Si": 12, "O_O_bonds": 0}, "structure_from_the_learned_potentials": {"cell_angstrom": [10.5, 10.5, 29.0], "elements": "Si O O O O O O Si O Si O O Si O Si Si O O O O O O O Si O Si Si Si O Si O O Si O Si O O O Si Si O O O O O O Si Si O O O O O O Si Si O O O O O Si Si O O O O Si O Si O Si Hf O O Hf O O Hf Hf Hf O O Hf O O Hf O O O O O O Hf Hf O O Hf O O O O O O O O Hf O O Hf O O Hf Hf O O Hf O O O O O O Hf O Hf O O O Hf O O O Hf Hf Hf Hf O O O O O Hf Hf Mg Sm Mg O Sm O Mg O O O O O O O O Mg Sm Sm", "tags": "111010101010111010011001010101100011111010010110000111001101001101000001211112221112221121212212111211121112221221221211222121111212212121212222111111111111111111", "positions_angstrom": [[10.334, 4.25, 13.502], [2.989, 10.261, 11.363], [0.486, 9.482, 11.712], [4.388, 4.452, 6.3], [1.586, 0.596, 14.359], [7.135, 4.186, 6.233], [1.843, 2.087, 11.959], [8.097, 5.47, 6.608], [10.265, 2.74, 14.162], [2.338, 1.19, 6.044], [6.376, 1.153, 10.076], [5.652, 2.505, 7.677], [5.822, 7.53, 9.808], [7.175, 6.673, 9.993], [7.996, 5.124, 14.991], [0.326, 8.301, 8.669], [8.449, 10.154, 10.679], [5.387, 7.601, 8.278], [7.51, 8.94, 7.211], [6.462, 10.295, 12.44], [8.2, 3.844, 15.991], [2.685, 3.723, 8.012], [7.8, 0.941, 7.802], [0.495, 2.725, 11.177], [9.202, 10.196, 5.656], [6.866, 10.301, 10.872], [0.176, 9.542, 5.987], [4.075, 6.941, 12.119], [9.549, 5.746, 5.908], [3.204, 1.392, 11.418], [4.22, 5.484, 12.814], [5.148, 8.707, 6.016], [6.307, 1.23, 8.449], [0.181, 9.492, 7.601], [1.988, 8.998, 11.134], [4.65, 10.08, 14.213], [9.706, 8.127, 9.834], [2.631, 7.754, 12.004], [7.342, 5.164, 9.371], [5.132, 10.328, 6.272], [0.777, 5.131, 14.475], [1.743, 5.409, 6.072], [5.978, 4.854, 8.514], [8.797, 4.874, 13.608], [0.517, 6.892, 7.879], [3.402, 1.889, 9.854], [8.68, 9.1, 13.989], [0.481, 6.482, 6.305], [0.49, 7.967, 5.519], [2.345, 2.781, 5.587], [3.814, 0.568, 5.727], [6.064, 9.037, 10.299], [1.69, 8.616, 9.582], [0.306, 4.189, 11.935], [2.765, 4.144, 6.442], [6.256, 7.944, 6.947], [7.329, 4.14, 10.597], [7.052, 8.713, 14.484], [8.501, 5.274, 8.184], [4.433, 1.895, 12.348], [6.557, 0.323, 5.609], [7.849, 10.387, 6.54], [5.789, 9.244, 13.478], [9.843, 1.742, 11.559], [1.267, 0.123, 5.415], [0.939, 2.758, 9.609], [5.297, 0.058, 7.898], [2.272, 2.344, 8.758], [1.971, 1.234, 7.628], [5.749, 4.013, 7.123], [7.004, 6.656, 6.328], [9.471, 9.011, 11.177], [9.914, 2.194, 23.15], [4.69, 0.714, 19.257], [4.607, 6.817, 10.596], [0.803, 5.625, 19.334], [4.441, 9.228, 17.712], [3.516, 3.943, 23.577], [2.074, 7.442, 22.055], [4.665, 5.692, 23.143], [5.026, 1.652, 14.63], [4.428, 7.147, 19.133], [2.36, 8.002, 15.598], [9.912, 5.694, 23.158], [5.914, 5.692, 21.558], [5.956, 0.441, 23.524], [0.795, 2.185, 19.389], [1.793, 3.968, 19.959], [8.765, 7.445, 23.585], [4.625, 6.683, 16.237], [8.768, 0.45, 23.585], [2.02, 0.456, 19.914], [8.766, 3.942, 23.58], [4.663, 9.189, 23.148], [0.638, 9.332, 19.448], [0.664, 9.187, 21.573], [3.588, 0.896, 16.093], [8.318, 4.132, 18.127], [6.453, 5.57, 14.773], [0.707, 3.945, 23.523], [9.398, 5.842, 18.867], [6.944, 7.477, 19.987], [7.251, 4.093, 19.939], [3.192, 9.19, 21.761], [9.639, 8.73, 18.366], [1.853, 1.952, 17.707], [3.161, 7.601, 17.436], [8.444, 2.195, 21.761], [0.708, 0.444, 23.523], [7.33, 7.444, 22.051], [6.616, 1.106, 15.715], [3.516, 7.442, 23.576], [9.915, 9.193, 23.16], [5.642, 5.625, 19.487], [8.443, 9.196, 21.774], [3.188, 5.692, 21.76], [6.547, 7.188, 16.248], [0.671, 2.193, 21.568], [4.818, 3.86, 19.081], [7.072, 0.181, 19.812], [0.662, 5.697, 21.571], [3.195, 2.191, 21.766], [5.957, 3.949, 23.523], [5.947, 2.265, 19.474], [3.517, 0.44, 23.579], [5.748, 9.12, 19.325], [1.919, 9.293, 17.887], [10.138, 3.515, 18.475], [1.612, 6.191, 17.549], [7.33, 0.445, 22.057], [1.545, 7.45, 19.922], [8.442, 5.695, 21.77], [5.956, 7.438, 23.519], [8.304, 1.882, 14.971], [7.327, 3.945, 22.051], [3.184, 0.398, 18.001], [4.663, 2.192, 23.156], [3.874, 3.291, 14.981], [5.917, 2.198, 21.573], [6.867, 5.837, 17.817], [0.706, 7.444, 23.533], [5.917, 9.188, 21.566], [2.078, 3.942, 22.05], [2.08, 0.441, 22.052], [4.47, 5.171, 14.807], [1.773, 2.332, 15.506], [8.32, 7.388, 18.636], [8.795, 8.36, 12.504], [5.804, 3.709, 12.042], [6.588, 2.779, 13.75], [2.819, 9.786, 14.953], [6.998, 8.65, 17.639], [8.526, 6.414, 15.86], [9.767, 8.568, 14.985], [8.831, 0.208, 13.803], [7.407, 2.302, 18.147], [9.43, 1.252, 16.383], [5.135, 7.901, 12.911], [10.013, 0.625, 19.355], [0.16, 0.843, 13.087], [0.451, 6.931, 15.674], [8.431, 0.172, 17.902]]}, "structure_after_r2SCAN": {"cell_angstrom": [10.5, 10.5, 29.0], "elements": "Si O O O O O O Si O Si O O Si O Si Si O O O O O O O Si O Si Si Si O Si O O Si O Si O O O Si Si O O O O O O Si Si O O O O O O Si Si O O O O O Si Si O O O O Si O Si O Si Hf O O Hf O O Hf Hf Hf O O Hf O O Hf O O O O O O Hf Hf O O Hf O O O O O O O O Hf O O Hf O O Hf Hf O O Hf O O O O O O Hf O Hf O O O Hf O O O Hf Hf Hf Hf O O O O O Hf Hf Mg Sm Mg O Sm O Mg O O O O O O O O Mg Sm Sm", "tags": "111010101010111010011001010101100011111010010110000111001101001101000001211112221112221121212212111211121112221221221211222121111212212121212222111111111111111111", "positions_angstrom": [[10.185, 4.245, 13.348], [2.896, 10.289, 11.365], [0.408, 9.468, 11.684], [4.388, 4.452, 6.3], [1.46, 0.586, 14.232], [7.135, 4.186, 6.233], [1.748, 2.141, 11.909], [8.097, 5.47, 6.608], [10.064, 2.719, 13.935], [2.338, 1.19, 6.044], [6.347, 1.153, 10.071], [5.652, 2.505, 7.677], [5.784, 7.513, 9.811], [7.144, 6.668, 10.004], [7.842, 5.116, 14.833], [0.326, 8.301, 8.669], [8.369, 10.082, 10.664], [5.387, 7.601, 8.278], [7.51, 8.94, 7.211], [6.363, 10.304, 12.414], [8.093, 3.854, 15.836], [2.685, 3.723, 8.012], [7.8, 0.941, 7.802], [0.404, 2.729, 11.068], [9.202, 10.196, 5.656], [6.795, 10.286, 10.858], [0.176, 9.542, 5.987], [3.975, 6.948, 12.08], [9.549, 5.746, 5.908], [3.114, 1.414, 11.428], [4.04, 5.503, 12.784], [5.148, 8.707, 6.016], [6.307, 1.23, 8.449], [0.181, 9.492, 7.601], [1.917, 9.023, 11.12], [4.539, 10.057, 14.169], [9.687, 8.095, 9.809], [2.547, 7.769, 11.968], [7.348, 5.163, 9.369], [5.132, 10.328, 6.272], [0.656, 5.023, 14.383], [1.743, 5.409, 6.072], [5.978, 4.854, 8.514], [8.67, 4.914, 13.455], [0.517, 6.892, 7.879], [3.38, 1.906, 9.872], [8.577, 9.107, 13.936], [0.481, 6.482, 6.305], [0.49, 7.967, 5.519], [2.345, 2.781, 5.587], [3.814, 0.568, 5.727], [5.978, 9.026, 10.302], [1.677, 8.64, 9.565], [0.159, 4.199, 11.788], [2.765, 4.144, 6.442], [6.256, 7.944, 6.947], [7.359, 4.129, 10.576], [6.955, 8.714, 14.406], [8.501, 5.274, 8.184], [4.327, 1.876, 12.386], [6.557, 0.323, 5.609], [7.849, 10.387, 6.54], [5.684, 9.242, 13.429], [9.78, 1.693, 11.372], [1.267, 0.123, 5.415], [0.909, 2.769, 9.528], [5.297, 0.058, 7.898], [2.272, 2.344, 8.758], [1.971, 1.234, 7.628], [5.749, 4.013, 7.123], [7.004, 6.656, 6.328], [9.405, 8.957, 11.152], [9.735, 2.172, 23.025], [4.538, 0.731, 19.141], [4.561, 6.784, 10.578], [0.658, 5.598, 19.222], [4.298, 9.219, 17.633], [3.337, 3.921, 23.451], [1.894, 7.42, 21.93], [4.485, 5.669, 23.017], [4.934, 1.628, 14.601], [4.29, 7.117, 19.023], [2.254, 7.992, 15.496], [9.733, 5.672, 23.033], [5.735, 5.67, 21.432], [5.777, 0.419, 23.399], [0.629, 2.156, 19.267], [1.625, 3.94, 19.842], [8.585, 7.423, 23.46], [4.494, 6.67, 16.135], [8.588, 0.428, 23.459], [1.865, 0.426, 19.797], [8.586, 3.92, 23.455], [4.484, 9.167, 23.023], [0.48, 9.304, 19.317], [0.484, 9.165, 21.448], [3.471, 0.888, 16.01], [8.165, 4.101, 17.973], [6.291, 5.518, 14.607], [0.528, 3.923, 23.398], [9.282, 5.814, 18.658], [6.806, 7.448, 19.862], [7.111, 4.073, 19.809], [3.012, 9.168, 21.636], [9.52, 8.647, 18.223], [1.727, 1.947, 17.625], [3.033, 7.595, 17.344], [8.264, 2.173, 21.636], [0.528, 0.422, 23.398], [7.15, 7.422, 21.926], [6.578, 1.013, 15.613], [3.337, 7.42, 23.45], [9.736, 9.171, 23.035], [5.51, 5.604, 19.359], [8.263, 9.174, 21.648], [3.009, 5.67, 21.634], [6.406, 7.165, 16.128], [0.491, 2.171, 21.442], [4.668, 3.854, 18.959], [6.917, 0.169, 19.689], [0.483, 5.675, 21.446], [3.016, 2.169, 21.641], [5.778, 3.927, 23.398], [5.794, 2.264, 19.346], [3.337, 0.418, 23.454], [5.618, 9.107, 19.214], [1.771, 9.273, 17.762], [9.967, 3.469, 18.356], [1.538, 6.138, 17.464], [7.151, 0.423, 21.931], [1.395, 7.424, 19.804], [8.262, 5.673, 21.645], [5.777, 7.416, 23.394], [8.217, 1.883, 14.818], [7.148, 3.923, 21.926], [3.032, 0.386, 17.906], [4.484, 2.17, 23.03], [3.827, 3.287, 14.93], [5.738, 2.176, 21.447], [6.733, 5.798, 17.68], [0.527, 7.422, 23.408], [5.738, 9.166, 21.441], [1.899, 3.92, 21.925], [1.9, 0.419, 21.927], [4.309, 5.174, 14.751], [1.587, 2.392, 15.398], [8.173, 7.342, 18.498], [8.755, 8.298, 12.491], [5.715, 3.791, 12.01], [6.525, 2.746, 13.698], [2.687, 9.792, 14.865], [6.837, 8.594, 17.51], [8.343, 6.42, 15.689], [9.603, 8.665, 15.037], [8.729, 0.199, 13.665], [7.216, 2.306, 17.983], [9.403, 1.364, 16.235], [5.057, 7.89, 12.859], [9.867, 0.579, 19.208], [0.049, 0.833, 12.944], [0.29, 6.899, 15.626], [8.274, 0.135, 17.664]]}, "notes_on_the_results": {"known_limit": "Where our DFT code holds a lanthanide's 4f shell in the core, it uses pslibrary's PAW files with an added f projector. That projector was set by agreement with VASP, so a repeat in VASP isn't wholly independent. "}, "run_times": ["melt and quench of 2 cells with the learned potential PET-MAD, 64 runs (162 atoms): 2,073 to 5,385 s each on 4 vCPUs (AMD EPYC, Intel Xeon).", "r²SCAN relaxation in our DFT code, 128 runs (162 atoms): 126 to 837 s each on 16 vCPUs (AMD EPYC, Intel Xeon).", "HSE06 single point in our DFT code, 4 runs (162 atoms): 454 to 574 s each on 16 vCPUs (AMD EPYC)."]}